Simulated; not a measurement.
{"formula": "Cs2SnGe3O9", "space_group": "P6_3/m", "property": "Mössbauer parameters", "of": {"nucleus": "119Sn"}, "method": {"name": "r²SCAN", "program": "dft", "known_error": "In our tests its isomer shifts missed 27 measured ones by 0.12 mm/s on average, and its splittings were typically a quarter off, and too large for tin(II)."}, "notes": ["The parameters are for atoms at rest. Velocities are for the γ ray of 23.87 keV. The splitting has the sign of eQVzz, for the excited level's tabulated quadrupole moment Q of −132 mb (Stone, IAEA, INDC(NDS)-0833, 2021).", "The isomer shift is against CaSnO₃ or SnO₂, from the density at the nucleus by a straight line that is fitted to the measured shifts of 27 sites. How well it ranks similar crystals hasn't been tested.", "Spin–orbit coupling is left out, which can move the gradients at and beside Sn. In our tests it moved some heavy elements' by next to nothing, and Bi's in Bi₂Se₃ by over half.", "The remaining notes are on the crystal's structure and ground state.", "The gap in r²SCAN is typically 20 to 30% too narrow, by our tests."], "structure": {"cell": {"a": 7.316, "c": 10.511}, "sites": [["Cs", "4f", "1/3", "2/3", 0.0592], ["Sn", "2b", 0, 0, 0], ["Ge", "6h", 0.3742, 0.2336, 0.25], ["O", "6h", 0.4951, 0.076, 0.25], ["O", "12i", 0.031, 0.2466, 0.6088]], "relaxed_in": "r²SCAN", "starting_structure": "a measured one from the Crystallography Open Database"}, "values": {"sites": {"Sn": {"isomer_shift_mm_per_s": -0.14, "quadrupole_splitting_mm_per_s": 0.21, "Vzz_1e21_V_per_m2": -2.48, "asymmetry": 0, "Vzz_axis": "along c"}}}, "ground_state": {"method": "r²SCAN", "program": "dft", "energy_above_hull_meV_per_atom": 0, "magnetic_order": "none"}, "notes_on_the_results": {"notes": ["By Löwdin's projections, Sn's valence shell holds 0.77 s and 1.41 p electrons, of which the p orbital along the axis of Vzz holds 0.48 electrons, and the two across it 0.47 each on average. These counts move charge from anions to cations, so they compare only between sites with like neighbours, and to about 0.03 electron. In our tests an imbalance of under 0.2 electron followed the gradient poorly. In a few test crystals an s electron was worth about +3.6 mm/s of shift, and a p electron −0.4."]}, "run_times": {"this_property": ["r²SCAN single point with electric field gradients (30 atoms, 100 k-points): 9 s on 16 vCPUs (AMD EPYC).", "r²SCAN single point (30 atoms, 100 k-points): 17 s on 16 vCPUs (AMD EPYC).", "Together these used 6.9 vCPU-minutes."]}}